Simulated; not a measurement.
{"material": "amorphous Fe₄₆Ni₃₉B₁₅", "nominal_atomic_percent": {"B": 15.0, "Fe": 46.0, "Ni": 39.0}, "how_its_cells_were_made": "The learned potential PET-OMat-S 1.0 cooled 4 melts of about 100 atoms (starting temperature 2500 to 2700 K) at 69 to 74 K/ps, with its pressure corrected to DFT's, to 45% of their starting temperature, and then to 300 K in a few ps. VASP, in r²SCAN at one k-point, with collinear spin from a ferromagnetic start, then relaxed each glass's atoms and volume at 0 K. So fast a quench leaves more disorder than a real glass has, and the composition may really crystallise or unmix.", "cell": "Number 2 of 4. One cell's values scatter about the glass's.", "atoms_in_the_cell": {"B": 16, "Fe": 47, "Ni": 40}, "structure": {"method": "A learned potential's quench, relaxed in r²SCAN by VASP.", "cubic_cell_side_angstrom": 10.265, "positions_angstrom": {"B": [[7.63, 6.09, 8.24], [7.43, 2.19, 1.87], [2.18, 5.06, 0.82], [5.23, 1.82, 9.62], [9.6, 2.1, 9.64], [3.57, 9.81, 8.5], [0.44, 7.56, 2.03], [7.76, 1.28, 6.23], [2.32, 0.36, 1.82], [0.27, 7.8, 3.78], [5.28, 6.35, 4.02], [4.25, 5.02, 8.6], [0.48, 1.43, 4.82], [10.03, 4.42, 2.62], [6.03, 9.52, 1.88], [7.75, 4.15, 5.02]], "Fe": [[4.84, 7.36, 8.48], [2.58, 0.93, 4.07], [3.62, 4.53, 2.39], [7.27, 6.27, 4.6], [7.26, 7.87, 9.32], [1.16, 1.56, 0.44], [5.94, 5.4, 7.06], [0.61, 0.84, 2.79], [8.99, 3.51, 0.83], [9.04, 7.53, 7.8], [2.45, 0.03, 6.53], [1.58, 4.73, 5.68], [0.88, 3.85, 9.72], [3.73, 1.64, 8.01], [2.32, 5.95, 9.2], [4.59, 1.44, 5.71], [6.12, 5.67, 9.56], [3.81, 9.24, 4.8], [0.48, 8.81, 7.04], [3.98, 9.48, 1.88], [1.92, 8.82, 2.95], [5.9, 5.82, 2.16], [4.13, 5.89, 0.44], [9.44, 9.21, 2.55], [5.67, 4.4, 4.63], [5.46, 9.9, 9.47], [7.66, 4.28, 2.82], [9.43, 10.05, 9.19], [3.75, 7.21, 2.9], [8.33, 8.5, 4.62], [9.1, 6.48, 2.88], [9.18, 2.48, 3.15], [6.96, 7.68, 6.64], [6.98, 2.14, 4.33], [4.97, 9.48, 7.05], [7.45, 7.85, 2.03], [9.85, 6.85, 5.45], [9.66, 5.64, 9.05], [2.06, 7.46, 5.21], [0.91, 9.39, 0.79], [5.86, 8.37, 3.68], [2.76, 8.09, 7.5], [9.29, 7.76, 0.39], [6.15, 3.66, 0.6], [4.76, 7.28, 5.75], [5.66, 1.18, 1.21], [3.53, 3.43, 10.25]], "Ni": [[1.39, 3.56, 1.81], [5.49, 3.01, 2.74], [6.88, 3.17, 6.54], [6.51, 10.11, 5.35], [8.22, 9.76, 7.11], [7.45, 0.3, 2.8], [1.07, 3.14, 4.05], [3.35, 5.86, 6.99], [2.0, 2.33, 6.14], [7.98, 5.69, 0.7], [2.5, 3.82, 8.0], [0.94, 6.29, 7.3], [9.15, 1.02, 1.11], [3.38, 2.03, 2.09], [1.0, 1.93, 8.38], [1.28, 5.9, 3.32], [9.56, 4.74, 4.49], [4.28, 3.7, 6.45], [9.19, 2.74, 5.66], [7.52, 9.71, 0.49], [8.67, 1.97, 7.9], [6.28, 1.16, 7.71], [5.1, 0.62, 3.51], [3.53, 3.09, 4.28], [0.22, 5.62, 1.05], [3.26, 8.44, 9.94], [0.64, 9.52, 4.81], [1.65, 10.04, 8.85], [7.42, 1.82, 9.89], [8.45, 5.24, 6.67], [0.08, 3.93, 7.42], [3.43, 0.77, 0.02], [5.49, 3.4, 8.52], [3.48, 5.5, 4.58], [7.89, 4.07, 8.86], [8.88, 0.54, 4.7], [2.13, 7.06, 1.17], [0.85, 7.79, 9.21], [5.43, 7.88, 0.76], [0.04, 0.78, 6.64]]}}, "density": {"method": "The volume that VASP's r²SCAN gave after the learned potential's quench.", "known_error": "Against 31 measured amorphous metals it was 3% high on average, and its root-mean-square error in a change was 9%.", "g_per_cm3": 7.9}}